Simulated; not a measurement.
{"material": "amorphous Ge₃₅As₃₀S₃₅", "nominal_atomic_percent": {"As": 30.0, "Ge": 35.0, "S": 35.0}, "how_its_cells_were_made": "A learned potential (a NEP) cooled 6 melts of about 100 atoms (starting temperature 1200 K) at 0.7 K/ps, under 0.3 GPa, and another, PET-MAD, annealed them. VASP, in r²SCAN+rVV10 without spin, then relaxed each glass's atoms and volume at 0 K. The melts were cooled under a load, which was chosen to bring six trial glasses near their measured densities. So fast a quench leaves more disorder than a real glass has, and the composition may really crystallise or unmix.", "cell": "Number 2 of 6. One cell's values scatter about the glass's.", "atoms_in_the_cell": {"As": 30, "Ge": 35, "S": 35}, "structure": {"method": "A learned potential's quench, last relaxed in r²SCAN+rVV10 by our DFT code.", "cubic_cell_side_angstrom": 13.611, "positions_angstrom": {"As": [[10.64, 12.07, 0.83], [5.99, 8.7, 3.17], [0.8, 0.2, 11.88], [13.32, 5.44, 4.28], [1.98, 11.99, 7.17], [12.73, 1.68, 3.22], [5.37, 1.55, 11.48], [13.15, 12.02, 10.68], [3.83, 12.84, 3.08], [8.32, 2.54, 9.65], [10.44, 2.35, 2.84], [0.91, 2.43, 6.82], [7.87, 11.13, 12.16], [2.29, 8.05, 5.38], [12.25, 6.53, 6.19], [12.26, 10.41, 5.7], [12.09, 13.3, 8.83], [12.65, 2.01, 9.4], [9.25, 1.65, 4.91], [12.92, 11.46, 3.58], [4.59, 4.44, 9.01], [6.26, 13.33, 10.02], [3.84, 0.01, 10.34], [5.38, 13.53, 13.32], [7.0, 1.06, 8.1], [8.6, 2.13, 13.19], [2.54, 5.5, 7.97], [10.64, 3.28, 6.13], [3.56, 7.75, 7.53], [9.22, 0.81, 11.21]], "Ge": [[3.44, 3.59, 12.91], [6.59, 9.09, 12.07], [1.84, 5.74, 10.41], [3.99, 9.56, 4.32], [6.59, 11.29, 2.49], [2.58, 3.56, 2.7], [4.86, 7.69, 1.33], [7.47, 8.06, 6.09], [9.62, 8.63, 1.85], [2.93, 8.82, 11.7], [1.26, 10.94, 9.29], [5.46, 6.62, 6.41], [3.21, 0.1, 0.79], [0.89, 9.83, 6.46], [12.44, 13.5, 4.84], [8.58, 10.72, 0.9], [10.51, 5.5, 11.16], [11.47, 5.55, 2.47], [11.39, 1.96, 11.48], [0.15, 6.81, 11.97], [11.39, 8.33, 4.81], [9.49, 0.65, 1.32], [8.05, 9.57, 9.13], [2.41, 2.17, 4.86], [2.26, 5.32, 0.85], [6.58, 1.66, 1.02], [9.87, 5.61, 6.23], [4.84, 2.31, 7.81], [7.62, 6.99, 12.91], [6.87, 10.42, 6.04], [6.01, 3.76, 4.32], [9.04, 7.94, 4.19], [12.91, 3.22, 5.12], [0.13, 0.01, 6.94], [10.54, 2.93, 8.54]], "S": [[10.32, 13.46, 5.66], [12.55, 0.88, 13.06], [4.65, 2.02, 5.54], [2.83, 10.83, 2.82], [4.55, 5.52, 4.7], [7.65, 0.24, 2.57], [10.74, 11.37, 2.97], [4.62, 9.44, 13.26], [9.41, 10.04, 10.84], [1.97, 0.07, 4.16], [7.95, 11.37, 4.4], [6.12, 8.72, 9.93], [7.72, 11.4, 7.88], [0.37, 9.01, 8.53], [3.65, 6.75, 11.36], [1.6, 12.4, 13.46], [8.92, 7.98, 7.86], [4.82, 3.18, 2.38], [2.73, 7.34, 1.74], [11.65, 7.41, 11.5], [9.4, 6.77, 0.59], [3.28, 10.41, 10.22], [9.41, 5.69, 3.89], [5.9, 5.96, 0.38], [8.26, 5.83, 11.1], [11.07, 5.09, 9.04], [11.84, 8.01, 2.52], [6.4, 5.3, 7.95], [0.11, 5.65, 0.31], [0.86, 8.93, 12.43], [2.07, 2.12, 0.84], [4.7, 10.91, 5.99], [3.11, 1.1, 8.54], [11.34, 3.97, 12.52], [1.87, 3.64, 11.15]]}}, "density": {"method": "The volume that VASP's r²SCAN+rVV10 gave after the learned potential's quench.", "known_error": "It was about 4% under the measured density in 32 chalcogenide glasses and films.", "g_per_cm3": 3.89}, "thermal_conductivity": {"method": "Calculated by the harmonic theory of Allen and Feldman, in r²SCAN+rVV10 without spin, by our plane-wave PAW DFT code. That relaxed the cell's atoms again at its volume, to 0.003 eV/Å, and found its force constants by perturbation theory, at 300 eV and Γ. They were interpolated to 4×4×4 wavevectors, with the long-ranged forces of the Born charges. A mode's diffusivity sums its couplings to the others by the heat flux, and we gave that sum's delta function a Gaussian's standard deviation of 0.56 meV, which is four spacings of the lower half of the modes. The modes have Bose–Einstein statistics, and the structure is frozen at every temperature. Anharmonicity, the long free paths of sound waves, any electrons' heat and a film's interfaces are left out.", "known_error": "It usually reads low, and it failed its check on changes. For about 35 chalcogenide glasses and films at room temperature, it gave a median of about 0.75 of the measured value, and 0.6 to 1.15 for eight in ten. Most bulk selenides read about 0.7, as did Ge₂Sb₂Te₅, the best-measured film, while one laboratory's films and two Te-rich glasses mostly read high. It followed the changes among bulk Ge–Ga–Se glasses, but among like tellurides it did worse than assuming none. Other temperatures are unchecked, and many such glasses soften or crystallise below 600 K.", "at_300_k_w_per_m_k": 0.235, "along_x_y_and_z_at_300_k_w_per_m_k": [0.218, 0.234, 0.253], "by_temperature_w_per_m_k": {"100 K": 0.198, "150 K": 0.218, "200 K": 0.227, "250 K": 0.232, "300 K": 0.235, "400 K": 0.238, "500 K": 0.239, "600 K": 0.24}}, "dielectric_response": {"method": "Perturbation theory in r²SCAN+rVV10 by our DFT code, on one shifted k-point, with the ions' part from the harmonic modes at Γ. One soft mode can dominate that part in a cell.", "known_error": "These weren't checked against measurements, and defect levels in a quenched cell's gap can inflate them. In 99 chalcogenide cells the electronic constant was a median 6% above that of a method in VASP, and the static one 9%. In this cell, the program warned that the k-points may be too few for this response.", "electronic_dielectric_constant": 9.27, "static_dielectric_constant": 13.7, "mean_born_charges_e": {"As": -0.12, "Ge": 1.94, "S": -1.84}}, "run_times": ["r²SCAN+rVV10 relaxation, perturbation theory with a field and Allen–Feldman sums in our DFT code (100 atoms): 833 s on 16 vCPUs (AMD EPYC)."]}